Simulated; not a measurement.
{"film": "amorphous In–Ga–Zn oxide (In:Ga:Zn = 2:3:1)", "defect": "an oxygen vacancy", "method": "Plane-wave PAW DFT in VASP 6.6.1, with the potentials In_d, Ga_d_GW, Zn, O and H, at 450 eV, in a periodic amorphous cell of about 72 metal atoms, made self-consistent at the one k-point (¼, ¼, ¼). Each run begins with a rough one in PBEsol, which in a charged cell gives a BRMIX warning, as it starts from neutral atoms. Every run is a single point at a structure that r²SCAN relaxed in our DFT code, in a cell that a learned potential had quenched. A defect's structure is a minimum from a search about one site. It needn't be the lowest there, nor its charge the stable one. The cell has one defect for about 100 O, and a uniform background cancels any charge. Its O are matched to the perfect film's by the least movement, which also names any vacant site, and a distance from the defect is from the nearest of that site and its H. r²SCAN and LAK are meta-GGAs, and HSE06 is a screened hybrid. A quadrupole coupling, as NMR sees it, is C_Q = eQV_zz/h, where V_zz is the largest principal value in size of the electric field gradient at the nucleus, with the atoms at rest and no spin. η is that tensor's asymmetry, from 0 to 1, and near 1 the sign of C_Q means little. Q is 2.85783 for ²H, −25.58 for ¹⁷O, 772 for ¹¹⁵In, 107 for ⁷¹Ga and 122 for ⁶⁷Zn, in mb (Pyykkö, Mol. Phys. 116, 1328, 2018), the last good to 8%. The cores are frozen, so their polarisation is left out. The atoms described are any H, any hydroxyl's O, the nearest metal to any H on metal and, where electrons are trapped, the nearby metal or pair of metals whose spheres gain most s electrons in r²SCAN. Beside an H, those must also match the metals that hold the electrons in our DFT code. If that leaves no O or no metal, the most changed one is added, which is that within 4 Å whose 1s level the defect moves most, up or down. In, Ga and Zn count as bonded to O within 2.65, 2.35 and 2.5 Å, and to H within 2.45, 2.2 and 2.25, and H to O within 1.3.", "film's_making": "The film is modelled by 8 cubic, periodic and stoichiometric cells of 174 atoms, with no surface and no hydrogen of their own. A learned potential cooled each from a melt, at 10 K/ps from 1,900 to 700 K, at no pressure. r²SCAN relaxed the cells to zero pressure, though a cube keeps a shear stress of about 1 GPa, and aged them: it put a vacancy (neutral, and +2) or a proton at each O, or a hydride beside each metal atom, relaxed, undid that and relaxed again, and kept any form that was over 0.04 eV lower with no O–O or metal–metal bond. A wider search can still find lower ones. A sputtered or ALD film isn't made so, and its structure may differ.", "known_errors": "Against PySCF's r²SCAN with all electrons in 11 small molecules, the gradients at In, Ga and Zn were on average 10 to 12% too small with the usual potentials, and 2 to 4% with semicore ones, which free the next s and p shells. With either they were about 4% too small at O, and 3% too large at H. In four cells of amorphous InGaZnO₄, semicore potentials raised In's by 10%, Ga's by 9% and Zn's by 4%. No value here is corrected for that. In five defects' cells with the usual potentials, a cutoff of 600 eV or four k-points moved an element's in r²SCAN by under 1% on average. No larger cell was tried, and no second code has repeated a film.", "lab_check": "Against seven measured couplings of Zn, Ga and O in crystalline oxides and hydroxides, r²SCAN's median miss was 20%, which misses our bar of 15%, LAK's 20% and HSE06's 18%. r²SCAN's were 20 to 26% too small at three Ga, 43% at the one Zn, and up to 17% too large at three O. With semicore potentials, which we tried afterwards, its median miss was 18%. We found none at In or H, or in a film.", "series": "Quadrupole couplings: oxygen vacancies in amorphous In–Ga–Zn oxide (In:Ga:Zn = 2:3:1)", "cell": {"name": "cell 8, site 137", "atoms_with_no_defect": "In24 Ga36 Zn12 O102", "side_Å": 12.92, "film's_density_g/cm³": 5.81}, "charge": "+2", "metals_about_the_vacant_site_in_the_perfect_film": "In2Ga2", "atoms_within_4_Å_of_the_defect_or_described_below,_by_their_numbers_in_this_cell,_xyz_in_Å": "the vacant site: 0.00 0.00 0.00; O 133: -0.10 -0.45 -1.65; Ga 26: -1.82 0.01 -1.05; In 9: -0.31 -1.97 1.17; Ga 38: 0.96 1.88 1.07; O 166: 0.83 2.12 -0.80; O 99: 0.12 -0.38 2.49; O 112: -2.27 -0.97 0.53; In 19: 1.64 0.69 -2.05; O 123: -0.74 2.15 1.67; O 104: 2.39 0.76 1.36; O 108: -2.03 1.83 -1.28; O 170: 2.92 -0.49 -0.96; O 125: 1.81 -2.17 1.55; O 150: -0.63 -3.12 -0.54; Ga 33: 1.97 -0.58 2.55; In 22: -0.46 -2.31 -2.55; Ga 48: -0.61 3.13 -1.40; O 148: -2.56 -1.41 -2.07; In 1: -1.41 0.89 3.25", "nuclei": [{"nucleus": "¹⁷O of atom 112", "is": "the most changed O within 4 Å", "neighbours_(and_how_many_O_each_metal_has)": "Ga at 1.92 Å (4 O), Ga at 1.99 Å (5 O), In at 2.29 Å (5 O), In at 2.49 Å (5 O)", "from_the_defect_Å": 2.53, "in_the_perfect_film": "Ga at 1.94 Å (5 O), Ga at 2.06 Å (5 O), In at 2.23 Å (5 O), In at 2.37 Å (6 O)", "moved_from_there_Å": 0.19, "in_the_perfect_film_in_r²SCAN": {"C_Q_MHz": 1.76, "η": 0.58}, "C_Q_MHz": {"r²SCAN": -2.56, "LAK": -2.53, "HSE06": -2.57}, "η": {"r²SCAN": 0.44, "LAK": 0.37, "HSE06": 0.5}}, {"nucleus": "¹¹⁵In of atom 9", "is": "the most changed metal within 4 Å", "neighbours": "O at 2.08, 2.09, 2.11, 2.16 and 2.29 Å; nearest metal Ga at 3.00 Å", "from_the_defect_Å": 2.31, "in_the_perfect_film": "O at 2.13, 2.13, 2.16, 2.18, 2.19 and 2.37 Å; nearest metal Ga at 2.96 Å", "moved_from_there_Å": 0.22, "in_the_perfect_film_in_r²SCAN": {"C_Q_MHz": 167, "η": 0.48}, "C_Q_MHz": {"r²SCAN": -214, "LAK": -212, "HSE06": -229}, "η": {"r²SCAN": 0.6, "LAK": 0.61, "HSE06": 0.59}}], "other_atoms_within_4_Å": {"columns": "the atom (and its neighbours), its distance from the defect in Å, C_Q in MHz in the perfect film in r²SCAN, the same here in r²SCAN, LAK and HSE06, and η here in r²SCAN", "rows": ["O 133 (In2Ga) 1.71 3.46 4.29 3.87 4.59 0.65", "Ga 26 (4 O, was 5 O) 2.10 -7.1 17.3 17.3 18.0 0.92", "Ga 38 (4 O, was 5 O) 2.37 -13.4 -20.0 -20.2 -21.1 0.04", "O 166 (InGa2) 2.41 3.44 5.09 4.77 5.30 0.04", "O 99 (In2Ga) 2.52 4.80 4.99 4.68 5.20 0.29", "In 19 (4 O, was 5 O) 2.71 205 228 225 242 0.10", "O 123 (InGa2) 2.82 5.24 -5.00 -4.77 -5.17 0.83", "O 104 (Ga3) 2.85 6.36 6.13 5.74 6.35 0.53", "O 108 (Ga3) 3.02 4.82 4.58 -4.29 4.81 0.96", "O 170 (In2Ga) 3.11 -4.97 -4.50 -4.32 -4.60 0.75", "O 125 (InGa2) 3.22 5.22 5.37 4.97 5.59 0.19", "O 150 (In2Ga) 3.23 4.56 3.80 3.46 4.07 0.55", "Ga 33 (4 O) 3.27 -15.4 18.2 18.1 18.7 0.96", "In 22 (6 O) 3.47 -252 -235 -232 -249 0.28", "Ga 48 (4 O, was 5 O) 3.49 -11.7 -11.9 -12.0 -12.5 0.62", "O 148 (In2Ga2) 3.58 2.15 1.87 1.77 1.93 0.55", "In 1 (5 O) 3.65 293 264 259 276 0.49"]}, "run_times": ["r²SCAN ground state, with core levels and field gradients, in VASP, 2 runs (173 to 174 atoms): 685 to 748 s each on 16 vCPUs (Intel Xeon).", "LAK ground state, with core levels and field gradients, in VASP (173 atoms): 978 s on 16 vCPUs (AMD EPYC).", "HSE06 ground state, with core levels and field gradients, in VASP (173 atoms): 3,911 s on 16 vCPUs (AMD EPYC)."]}